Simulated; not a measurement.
{"fragment": "CH3CNHCH2", "formula": "C3H6N", "face": "δ-Ni₂Si(100)", "about": "Part of a network of reactions for the thermal atomic layer deposition of Ni2Si on itself. The slab was cut from the crystal at rev-vdW-DF2's lattice (a = 5.016, b = 3.715, c = 7.040 Å), and is 6.9 Å thick, with its lowest 44% of atoms held and Ni outermost. In rev-vdW-DF2 it had the lowest surface energy, by only 1 to 3%, of 57 endings of 9 low-index faces that aren't polar, each in its smallest cell, at chemical potentials midway between those of the film's equilibria with its two neighbouring solids. In rev-vdW-DF2's tests of this slab with Cl, CO and an adatom, a finer k-mesh than the energies' moved an energy of adsorption by up to 0.007 eV (0.5%), a wider cell (where the site was the same) by 0.009 eV (0.7%), and more held layers by 0.07 eV (5.0%), where the percentages are of those energies' mean size. The film is taken to be this form of the crystal, though it may grow in another, or be amorphous.", "method": "Plane-wave PAW DFT. rev-vdW-DF2 made the structures and vibrations, from starts that learned potentials proposed, and r²SCAN+rVV10, optB88-vdW and RPBE are single points on those structures. optB88-vdW is close kin to rev-vdW-DF2, so their agreement shows little, and RPBE has no dispersion, so it binds large fragments too weakly. A star marks what is adsorbed. Each fragment is alone in its cell on a clean face, where a film that grows is crowded and rough. Energies are electronic, with no zero-point energy unless they say so. The slab is Ni48Si24, with its lowest 32 atoms held, in a cell of 1.05 nm² by 25 Å, with a dipole correction. Its k-mesh is 2×2 shifted for structures and 3×3 for energies, which are extrapolated from a Gaussian smearing of 0.2 eV. Each energy had a search for lower electronic states. rev-vdW-DF2's also tested for a magnet, and the other methods have spin only where it found one. Free molecules and solids were relaxed in rev-vdW-DF2 too, in cells and meshes of their own, and each method has one cutoff for them and the slab. Atoms count as bonded within 1.22 times the sum of their covalent radii plus 0.1 Å, and hollows of different stacking aren't told apart. Wavenumbers are with the slab held still, so by the reduced mass the stretch of a bond to one of its atoms is too low, by up to about half where that atom is much the lighter.", "search": "The learned potential PET-MAD relaxed 112 starts, which were made by docking it at random sites. It then tried 64 changes to the lowest. Another learned potential relaxed 144 more starts. DFT relaxed 5 of the proposed structures.", "known_errors": ["Against 9 binding energies of H, O and small molecules on Ru, Rh and Ir, derived from measurements, the mean absolute error was 0.33 eV (29% of the mean size) in rev-vdW-DF2, 0.49 (43%) in r²SCAN+rVV10, 0.33 (29%) in optB88-vdW and 0.29 (25%) in RPBE. In rev-vdW-DF2, all of them were too strong. RPBE's error is mostly that of NH₃ and two alkanes, which it binds too weakly or not at all. In rev-vdW-DF2, 7 differences between them of over 0.2 eV (0.61 on average) were 25% off, and 100% had the right sign. So rev-vdW-DF2 missed our pass mark (0.2 eV and 25%, with differences under 50% off and 85% right in sign). Trends between faces are barely tested. No measured case had a halogen, a precursor or a large ligand, or was on Mo or a compound.", "A random 75 early fragments were searched again, about three times as hard and from another seed. In rev-vdW-DF2 that found a state over 0.1 eV lower (3% of a mean formation energy) in 6 of them, by at most 0.8 eV. The larger ones among them had had about 50 to 65 starts on PET-MAD, where later ones have 112."], "formation_energy_eV": {"reaction": "3 CH4(g) + NH3(g) → CH3CNHCH2* + 4.5 H2(g)", "rev-vdW-DF2": 2.65, "r²SCAN+rVV10": 2.94, "optB88-vdW": 2.63, "RPBE": 3.93, "range": "1.30 eV, 43% of their mean size (0.31 eV without RPBE)", "signs": "agree"}, "in_rev-vdW-DF2": {"bonded": "C to 1 Ni (×2)", "bonds_to_the_slab_Å": {"C1–Ni(s)": [1.98], "C6–Ni(s)": [1.88]}, "own_bonds_Å": {"C1–N4": 1.46, "N4–C6": 1.32, "C6–C7": 1.5}, "bader_charge_e": -0.14, "bader_charges_e": {"C1": 0.14, "N4": -1.14, "C6": 0.4, "C7": 0.01}, "work_function_eV": {"clean": 4.95, "with_it": 4.02}, "d_band_centre_of_the_bonded_atoms_when_clean_eV": -1.34, "largest_move_of_a_slab_atom_Å": 0.14, "wavenumbers_cm-1": "48 85 110 133 227 254 370 401 491 548 632 678 916 981 998 1076 1099 1228 1341 1359 1397 1405 1440 1504 2894 2940 2985 2998 2999 3324", "poses_and_their_eV_above_it_on_the_structures_mesh": [["C to 1 Ni (×2)", 0.0], ["C to 1 Si; C to 1 Ni", 0.03], ["C to 1 Ni; N to 1 Ni; C to 1 Ni and 1 Si", 0.36], ["C to 1 Ni; N to 1 Ni; C to 2 Ni", 0.43]], "structure_Å": "C1 0.00 0.00 1.82; H2 0.66 -0.53 2.53; H3 -0.97 -0.52 1.78; N4 -0.25 1.33 2.37; H5 0.16 1.50 3.29; C6 -0.98 2.30 1.85; C7 -1.20 3.47 2.76; H8 -2.28 3.63 2.90; H9 -0.81 4.39 2.31; H10 -0.73 3.34 3.76; Ni(s) 0.92 -0.15 0.07; Ni(s) -1.62 2.37 0.09"}, "run_times": ["a search for a fragment's poses with the learned potential PET-MAD (82 atoms): 384 s on 16 vCPUs (AMD EPYC).", "relaxations with a learned potential, and not DFT (82 atoms): 29 s on one shared H100.", "rev-vdW-DF2 relaxation of a slab, 6 runs (72 to 82 atoms): 23 to 338 s each on 16 vCPUs (AMD EPYC, Intel Xeon).", "rev-vdW-DF2 single point on a slab, with a search for lower electronic states, 3 runs (72 to 82 atoms): 17 to 368 s each on 16 vCPUs (AMD EPYC, Intel Xeon).", "r²SCAN+rVV10 single point on a slab, with a search for lower electronic states, 2 runs (72 to 82 atoms): 100 to 178 s each on 16 vCPUs (AMD EPYC).", "optB88-vdW single point on a slab, with a search for lower electronic states, 2 runs (72 to 82 atoms): 37 to 46 s each on 16 vCPUs (AMD EPYC).", "RPBE single point on a slab, with a search for lower electronic states, 2 runs (72 to 82 atoms): 30 to 63 s each on 16 vCPUs (AMD EPYC).", "rev-vdW-DF2 force constants of an adsorbate by finite differences in the DFT code, 2 runs (82 atoms): 390 to 1,210 s each on 16 vCPUs (AMD EPYC, Intel Xeon)."]}